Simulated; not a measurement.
{"formula": "Hf2V3W", "space_group": "R-3m", "property": "electric field gradients and quadrupole couplings", "method": {"name": "r²SCAN", "program": "dft", "known_error": "In our tests on 74 crystals, none a known magnet or with a U, 83 quadrupole couplings lay typically 10% from the measured ones, but small ones can be far off, and in four salts with nearly degenerate d orbitals Fe's Mössbauer splittings were mostly 1.6 to 3 times too large."}, "notes": ["The gradients are for atoms at rest. Vzz is the tensor's principal value of largest size. A coupling is the size of eQVzz/h, for the isotope's tabulated quadrupole moment Q (Stone, IAEA, INDC(NDS)-0833, 2021).", "Spin–orbit coupling is left out, which can move the gradients at and beside Hf and W. In our tests it moved some heavy elements' by next to nothing, and Bi's in Bi₂Se₃ by over half.", "We haven't compared a gradient at W with measurement, so the known error doesn't cover it."], "caution": "Some of these results are doubtful; see the notes after them.", "structure": {"cell": {"a": 5.285, "c": 12.413}, "sites": [["Hf", "6c", 0, 0, 0.3744], ["V", "9d", 0.5, 0, 0.5], ["W", "3a", 0, 0, 0]], "relaxed_in": "r²SCAN", "starting_structure": "a calculated one from the Alexandria database"}, "values": {"sites": {"Hf": {"Vzz_1e21_V_per_m2": 9.87, "asymmetry": 0.04, "isotope": "177Hf", "quadrupole_coupling_size_MHz": 804, "highest_NQR_line_MHz": 172}, "V": {"Vzz_1e21_V_per_m2": 1.34, "asymmetry": 0.29, "isotope": "51V", "quadrupole_coupling_size_MHz": 1.69, "highest_NQR_line_MHz": 0.359}, "W": {"Vzz_1e21_V_per_m2": 31.0, "asymmetry": 0.03}}}, "ground_state": {"method": "r²SCAN", "program": "dft", "energy_above_hull_meV_per_atom": 14, "magnetic_order": "ferrimagnetic", "kind_of_order_is_decided_in_this_method": false}, "notes_on_the_results": {"notes": ["By Löwdin's projections, V's d orbitals hold 3.96 electrons, and dxy + dx²−y² − (dxz + dyz)/2 − dz² is +0.05, with z along the axis of Vzz. These counts move charge from anions to cations, so they compare only between sites with like neighbours, and to about 0.03 electron. A positive imbalance makes Vzz more positive, but uneven p orbitals, which aren't counted, often outweigh it.", "At Hf and W, a coarser mesh of k-points may change the gradient by up to a quarter, or by 0.04 × 10²¹ V/m² where it is small.", "The gradients are those of the magnetic state, whose order, uneven filling of the orbitals or slight distortion can give a site a gradient or an asymmetry that the structure's symmetry forbids. Where it makes a site's atoms differ, the largest is given. Vzz runs from +1.25 to +1.34 at V. An NQR line leaves out the hyperfine field of that order, which would split it.", "The remaining notes are on the crystal's structure and ground state.", "The magnetic order is undecided, since the lowest states are too close to rank with confidence. DFT often gives a metal weak moments that the real one lacks, so this one's may not be real."]}, "run_times": {"this_property": ["r²SCAN single point with electric field gradients, 2 runs (6 atoms, spin-polarised): 89 s (1,872 k-points) and 2.4 min (16×16×16 k-mesh) on 16 vCPUs (AMD EPYC).", "r²SCAN single point (6 atoms, 1,024 k-points, spin-polarised): 67 s on 16 vCPUs (AMD EPYC).", "Together these used 79 vCPU-minutes."]}}